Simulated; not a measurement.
{"formula": "Fe6CoPd", "space_group": "R-3m", "property": "magnetocrystalline anisotropy and orbital moments", "method": {"name": "r²SCAN with spin–orbit coupling, in the projected form, by second variation, summed by tetrahedra", "program": "dft", "known_error": "On 20 ferromagnetic metals in our tests, given their measured structures and orders, it had the measured easy direction for 16 and the anisotropy constant within a factor of two for 10, but another order can reverse its sign. r²SCAN has no unique form for spins that can tilt. On 60 random magnets with small cells, in the DFT code but with smearing, older PAW data and coarser k-meshes, the spin–orbit part in its multicollinear form, which we trust less, differed from the projected form's by a median of 21%, and had the other sign for 6. In the projected form, second variation came within 10% of self-consistent runs for 56 of the 58 of those that had both."}, "notes": ["The anisotropy is for 0 K, and includes the dipolar energy. We haven't tested the orbital moments against measurements.", "An element's sites are numbered as they come in the structure.", "The remaining notes are on the crystal's structure and ground state.", "r²SCAN puts the magnetic metals Cr, Fe and Co too low in energy beside many of their compounds, so one that has been made can seem unstable, most of all where that element is among its competing phases.", "r²SCAN can give a metal moments that are too large, or that the real one lacks, and can choose the wrong order."], "values": {"anisotropy_constant_MJ_per_m3": -0.11, "anisotropy_energy_meV_per_magnetic_atom": -0.0092, "easy_plane_at_right_angles_to": "c", "direction_is_clear_of_the_k_point_error": true, "field_that_turns_it_out_of_the_plane_T": 0.12, "spin_magnetisation_T": 2.28, "orbital_moments_μB": {"spins along c": {"Fe1": 0.054, "Fe2": 0.046, "Fe3": 0.056, "Co": 0.073, "Pd": 0.055}, "spins along a": {"Fe1": 0.055, "Fe2": 0.044, "Fe3": 0.054, "Co": 0.073, "Pd": 0.055}}}, "structure": {"cell": {"a": 4.096, "c": 20.116}, "sites": [["Fe", "6c", 0, 0, 0.1206], ["Fe", "6c", 0, 0, 0.2503], ["Fe", "6c", 0, 0, 0.3713], ["Co", "3a", 0, 0, 0], ["Pd", "3b", 0, 0, 0.5]], "relaxed_in": "r²SCAN", "starting_structure": "a calculated one from the Alexandria database"}, "ground_state": {"method": "r²SCAN", "program": "dft", "energy_above_hull_meV_per_atom": 46, "magnetic_order": "ferromagnetic"}, "notes_on_the_results": {"notes": ["Spin–orbit coupling is added to the collinear state by second variation. In r²SCAN the spin moments within atomic spheres are Fe1 3.07, Fe2 2.64, Fe3 3.02, Co 1.96, Pd 0.55 μB. The magnetic atoms are taken to be those of Fe1, Fe2, Fe3 and Co.", "The spins lie in the plane at right angles to c. Along c they cost 0.0092 meV per magnetic atom more, so K = −0.105 MJ/m³, to within about 0.016 from the k-points and how they are summed.", "In meV per magnetic atom, the energy along a less that along c is made of −0.0077 from spin–orbit coupling in second variation with smearing, +0.0001 from removing the smearing and −0.0016 from the dipolar fields between the atoms (without a sample's shape). Half the change in each element's spin–orbit energy is Fe +0.0082, Co +0.0026, Pd −0.0184. That splits what two elements cause together equally between them, and would add up to the first part if second order were exact.", "Orbital moments are means over a site's atoms, projected on orthogonalised (Löwdin) atomic orbitals, in second variation, and positive where parallel to the atom's spin.", "As a magnet it has no easy axis, and so no magnetic hardness.", "The dipolar part is summed over the spin density of the run without spin–orbit coupling. It leaves out each atom's field on itself, taking an atom to be all the points that lie nearest to it. With touching spheres as the atoms, it would be −0.0014 meV per magnetic atom, in place of −0.0016.", "In its projected form, r²SCAN sees the spin density only along the direction that is being tested, so a tilt of the spins away from that direction has no exchange field.", "The finest k-mesh has 4,000 points. The directions' energies are summed on it by tetrahedra, which have no smearing but converge more slowly with the k-mesh. The density, the spin and orbital moments and the elements' shares have a Gaussian smearing of 0.1 eV. The PAW data and the cutoff, of 561 eV, are the defaults of the DFT code."]}, "run_times": {"this_property": ["r²SCAN single point (8 atoms, 500 k-points, spin-polarised): 27 s on 4 vCPUs (Intel Xeon).", "NumPy and SciPy, dipolar sum over the spin density: 4 s on 4 vCPUs (Intel Xeon).", "r²SCAN single point with force-theorem magnetic anisotropy, continued from the converged state (8 atoms, 500 k-points, 4,000-point k-mesh for the non-self-consistent bands, spin-polarised): 3.6 min on 4 vCPUs (Intel Xeon).", "Together these used 16 vCPU-minutes."]}}